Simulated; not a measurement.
{"formula": "AuSb5", "space_group": "C2/m", "property": "relaxed structure and formation energy", "method": {"name": "r²SCAN+rVV10", "program": "dft"}, "notes": ["A learned potential took the relaxation's first steps, and DFT finished it. No distortion of lower symmetry was looked for, except any that an order of spins or orbitals brings, so the crystal may be unstable against one.", "The values with spin–orbit coupling rest on a further run, with no atom moved. All the others leave it out.", "The hull is built from a list of measured and predicted phases of these elements, in the same method. Most of those were relaxed by a learned potential and then loosely by DFT, which in a few left the potential's cell as it was.", "In our tests the cohesive energies of 22 transition metals missed by 0.4 eV per atom on average, and a compound carries its elements' errors in proportion.", "The states at the Fermi level are averaged over about 0.1 eV.", "A label such as Sb1 counts that element's sites, in the structure's order.", "The formation energy is relative to fcc Au and rhombohedral Sb.", "Our list of phases has no other structure of this formula, so none was compared."], "structure": {"cell": {"a": 12.714, "b": 4.236, "c": 7.309, "beta": 125.41}, "sites": [["Au", "2a", 0, 0, 0], ["Sb", "2d", 0, 0.5, 0.5], ["Sb", "4i", 0.1533, 0, 0.4579], ["Sb", "4i", 0.3342, 0, 0.9963]], "relaxed_in": "r²SCAN+rVV10", "before_relaxation": {"source": "a calculated one from the Alexandria database", "space_group": "C2/m", "cell": {"a": 12.734, "b": 4.338, "c": 7.362, "beta": 125.13}, "sites": [["Au", "2a", 0, 0, 0], ["Sb", "2d", 0, 0.5, 0.5], ["Sb", "4i", 0.1539, 0, 0.4595], ["Sb", "4i", 0.3345, 0, 0.9949]]}}, "values": {"formation_energy_eV_per_atom": 0.023, "energy_above_hull_meV_per_atom": 51, "cohesive_energy_eV_per_atom": 2.94, "band_gap_eV": 0.0, "states_at_fermi_level_per_eV_per_atom": 0.42, "unenhanced_sommerfeld_coefficient_mJ_per_K2_per_mol_of_atoms": 0.99, "density_g_per_cm3": 8.34, "volume_Å3_per_atom": 26.74, "magnetic_order": "none", "formation_energy_with_spin_orbit_eV_per_atom": 0.025, "band_gap_with_spin_orbit_eV": 0.0, "states_at_fermi_level_with_spin_orbit_per_eV_per_atom": 0.44, "dimensions_of_bonding": 3, "is_polar": false, "nearest_neighbours_Å": {"Au–Sb": 2.73, "Sb–Sb": 3.0}, "neighbours": {"Au": "6 Sb (2 at 2.73 and 4 at 2.98 Å) [octahedron]", "Sb1": "6 Sb (2 at 3.00 and 4 at 3.01 Å) [octahedron, angles 85 to 95°]", "Sb2": "1 Au at 2.73 Å and 5 Sb (2 at 3.01, 2 at 3.03 and 1 at 3.21 Å)", "Sb3": "2 Au at 2.98 Å and 4 Sb (1 at 3.00, 2 at 3.04 and 1 at 3.21 Å)"}, "lowest_mixture_of_other_formulas": [{"formula": "AuSb2", "space_group": "Pa-3", "share_of_atoms": 0.5, "formation_energy_eV_per_atom": -0.055, "structure_is_from": "the Materials Project"}, {"formula": "Sb", "share_of_atoms": 0.5}], "energy_above_that_mixture_meV_per_atom": 51}, "notes_on_the_results": {"notes": ["The relaxed crystal is itself among the listed phases, one from Alexandria.", "No moments survive from a start with parallel spins."], "on_the_method": {"known_error": "On compounds with a large volume per atom in our tests, it missed measured formation enthalpies by 0.06 eV per atom and volumes by 1.7% on average. Its competing phases and elements may have used any of our builds. Put on one zero, their energies agreed within 0.13 meV per atom in nine of ten, but about one magnetic run in fifty ended in another state."}}, "run_times": {"relaxation_and_ground_state": ["The learned potential PET-MAD, first guess at the structure, which DFT may not use (6 atoms): 10 s on 4 vCPUs (AMD EPYC).", "r²SCAN+rVV10 single point, 3 runs (6 atoms): from 8 s (192 k-points, light settings) to 13 s (192 k-points, spin-polarised, light settings) on 4 vCPUs (AMD EPYC), summing to 32 s.", "r²SCAN+rVV10 single point (6 atoms, 576 k-points): 8 s on 16 vCPUs (AMD EPYC).", "r²SCAN+rVV10 relaxation, 2 runs (6 atoms, 6 steps): 11 s (240 k-points) and 18 s (576 k-points) on 16 vCPUs (AMD EPYC).", "r²SCAN+rVV10 single point with band energies (6 atoms, 288 k-points, bands at 418 k-points): 17 s on 16 vCPUs (AMD EPYC).", "r²SCAN+rVV10 single point with density of states (6 atoms, 135 k-points, 1,080-point k-mesh for the density of states): 14 s on 16 vCPUs (AMD EPYC).", "r²SCAN+rVV10+SOC single point with density of states (6 atoms, 135 k-points, 1,080-point k-mesh for the density of states): 19 s on 16 vCPUs (AMD EPYC).", "Together these used 26 vCPU-minutes."]}}